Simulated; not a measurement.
{"reaction": "TeH(iPr) → TeH + iPr", "what": "Loss of iPr from hydrido(isopropyl)tellurium as a radical, in the gas", "ligands": {"iPr": "isopropyl"}, "about": "Each species is calculated as one uncharged molecule in vacuum, in its lowest form found, whatever its form in a real solid, liquid or vapour. Molecules are chosen to fill series, and some have never been made.", "series": ["Loss of iPr from MH(iPr) as a radical, in the gas", "Loss of X from TeHX as a radical, in the gas", "Loss of iPr from Te(iPr)Z as a radical, in the gas"], "method": {"program": "The DFT code, in Gaussian basis sets, with all electrons and scalar relativity (X2C).", "structures": "Shapes, conformers and spins were searched with the learned potential OrbMol-v2. The lowest few of each spin were then relaxed in PBE0-D3(BJ), which also gave the harmonic vibrations. That used x2c-TZVPPall on C and H, and the energies' basis on other atoms.", "energies": "Single points on those structures, each with a search for lower electronic states, in x2c-TZVPPall (quadruple zeta from K on) with added diffuse functions, and with no counterpoise correction. Open shells are unrestricted, and so is a singlet where that lowers it. Each species has the spin that is lowest in ωB97M-V, which is the main method. ωB97M(2) is a double hybrid.", "CCSD(T)": "On restricted Hartree–Fock orbitals, in x2c-TZVPPall, plus MP2's change on going to x2c-QZVPPall with added diffuse functions. Hf to Hg instead have cc-pwCVTZ-PP and cc-pwCVQZ-PP, with core potentials. The valence is correlated, with any shells just under it, and the rest is frozen. It isn't extrapolated to a complete basis.", "thermal_terms": "An ideal gas at 1 bar, of rigid rotors with PBE0-D3(BJ)'s unscaled harmonic vibrations. The entropy of modes under about 100 cm⁻¹ is damped by Grimme's formula. Only one conformer counts, so entropies and free energies of floppy molecules are rough. All the methods share these terms, and the spin–orbit shift.", "charges_and_bond_orders": "Intrinsic charges and spin populations come from the DFT code's own form of intrinsic atomic orbitals, and bond orders are Wiberg–Mayer indices in similar orbitals.", "spin_orbit_coupling": "Its shift is that of self-consistent two-component PBE0, in a triple-zeta basis with spin–orbit core potentials on heavy atoms. A light degenerate radical has its first-order lowering instead, and a free F, Cl or Br atom has its hydride's shift plus that lowering (an atom's from the DFT code's built-in PBE atom)."}, "check_against_measurements": "On 36 measured main-group bond enthalpies (nearly all to H, halogens or alkyls, and none of them to Ga or In), ωB97M-V is off by a mean of 10 kJ/mol (3.1%), and passes the marks that were set beforehand. Its changes between like molecules are 18% off, and 40 of the 40 clear ones have the right sign. The other methods' mean errors are PBE0-D3(BJ) 4.7% on 39, r²SCAN-D4 5.4% on 39, ωB97M(2) 3.3%, CCSD(T) 3.3% on 38. Cases that the two ωB97M functionals were probably fitted to don't count for those.", "check_of_the_search": "Of 139 random reactions that were searched again, with 2.5 times the effort and other random starts, 0 of 263 species and 2 of 32 saddles came out over 4 kJ/mol lower. The largest fall in a barrier was 41 kJ/mol (13%). The reaction enthalpies moved by a mean of 0.1 kJ/mol (0.04%). That leaves out 1 whose repeat hadn't ended.", "doubts": ["TeH has a degenerate ground state, whose spin–orbit lowering (about 22 kJ/mol to first order) is treated only roughly, and may be missed in part or wholly. Every method shares that error."], "products_less_reactants": {"enthalpy_at_298_K_kJ_per_mol": {"ωB97M-V": 198.2, "PBE0-D3(BJ)": 197.3, "r²SCAN-D4": 181.4, "ωB97M(2)": 212.1, "CCSD(T)": 210.3}, "agreement": "The 5 values agree on its sign. They span 31 kJ/mol, or 15% of ωB97M-V's.", "its_parts_kJ_per_mol": {"ωB97M-V electronic energy": 236.1, "spin–orbit shift": -24.5, "PBE0-D3(BJ) zero-point energy": -18.8, "heating to 298 K": 5.4}, "PBE0-D3(BJ)_entropy_at_298_K_J_per_mol_K": 156, "ωB97M-V_Gibbs_energy_at_1_bar_kJ_per_mol": {"298 K": 152, "500 K": 120, "700 K": 90}, "D3(BJ)_dispersion's_part_of_PBE0's_value_kJ_per_mol": 11.2}, "the_broken_bond_in_PBE0-D3(BJ)": {"ligand": "iPr", "distances_Å": {"Te–C": 2.171}, "bond_order": 0.95, "relaxed_force_constant_N_per_m": 186, "ligand's_intrinsic_charge_e": -0.07, "ligand's_Bader_charge_e": -0.13, "electronic_energy_to_part_the_unrelaxed_fragments_kJ_per_mol": 262, "their_relaxation_afterwards_kJ_per_mol": {"the rest": 0, "the ligand": -27}}, "ceilings_on_the_rate": {"method": "A rough ceiling, as no path was searched: the equilibrium constant, times the rate at which the two products would rejoin if every collision of hard spheres 5 Å across did so, and at most kT/h. A barrier to rejoining, a change of spin or the need to line up makes the real rate lower, perhaps by powers of ten. It's the forward rate alone, in the high-pressure limit, so a small molecule at a reactor's pressure can be far slower, and a surface far faster. The rates aren't checked against measurements, and an error of 10 kJ/mol changes one 8-fold at 300 °C. The methods share their entropies, whose error can be tenfold too, and isn't in the spread.", "200 °C": {"log10_of_the_rate_per_s": {"ωB97M-V": -3.9, "PBE0-D3(BJ)": -3.8, "r²SCAN-D4": -2.1, "ωB97M(2)": -5.5, "CCSD(T)": -5.3}, "spread_across_methods_in_powers_of_ten": 3.4, "in_ωB97M-V": {"set_by": "the products' parting", "ΔH_kJ_per_mol": 198, "log10_of_the_prefactor_of_exp(−ΔH/RT)_per_s": 18.0}}, "300 °C": {"log10_of_the_rate_per_s": {"ωB97M-V": -0.2, "PBE0-D3(BJ)": -0.1, "r²SCAN-D4": 1.4, "ωB97M(2)": -1.4, "CCSD(T)": -1.3}, "spread_across_methods_in_powers_of_ten": 2.8, "in_ωB97M-V": {"set_by": "the products' parting", "ΔH_kJ_per_mol": 198, "log10_of_the_prefactor_of_exp(−ΔH/RT)_per_s": 17.9}}, "400 °C": {"log10_of_the_rate_per_s": {"ωB97M-V": 2.5, "PBE0-D3(BJ)": 2.5, "r²SCAN-D4": 3.8, "ωB97M(2)": 1.4, "CCSD(T)": 1.5}, "spread_across_methods_in_powers_of_ten": 2.4, "in_ωB97M-V": {"set_by": "the products' parting", "ΔH_kJ_per_mol": 197, "log10_of_the_prefactor_of_exp(−ΔH/RT)_per_s": 17.8}}}, "species": [{"species": "TeH(iPr)", "name": "hydrido(isopropyl)tellurium", "formula": "C3H8Te", "spin": "singlet", "starts_relaxed": {"by the learned potential": 24, "by DFT, until clearly higher": 2}, "in_PBE0-D3(BJ)": {"bonds_to_the_centre": [{"ligand": "H", "count": 1, "distances_Å": {"Te–H": 1.659}, "bond_order": 0.99, "relaxed_force_constant_N_per_m": 271, "ligand's_intrinsic_charge_e": -0.03}, {"ligand": "iPr", "count": 1, "distances_Å": {"Te–C": 2.171}, "bond_order": 0.95, "relaxed_force_constant_N_per_m": 186, "ligand's_intrinsic_charge_e": -0.07}], "angles_degrees": {"C–Te–H": [94]}, "centre's_charge_e": {"intrinsic": 0.1, "Bader": 0.37}, "dipole_moment_D": 1.6, "highest_filled_level_eV": -6.04, "orbital_gap_eV": 5.3, "zero_point_energy_kJ_per_mol": 262.7, "entropy_at_298_K_J_per_mol_K": 343, "strongest_harmonic_infrared_bands_[cm⁻¹,km/mol]": [[1176, 33], [1226, 39], [2146, 50], [3027, 34], [3036, 30]], "atoms_Å": "Te 0.000 0.000 0.000; H -1.234 -0.753 -0.814; C 1.056 -0.027 -2.882; C 1.486 -0.486 -1.506; C 2.798 0.136 -1.069; H 0.923 1.056 -2.910; H 0.118 -0.489 -3.193; H 1.823 -0.294 -3.618; H 1.566 -1.573 -1.476; H 3.116 -0.218 -0.087; H 2.726 1.226 -1.033; H 3.585 -0.118 -1.787"}}, {"species": "TeH", "name": "tellurium monohydride", "formula": "HTe", "spin": "doublet", "⟨S²⟩_in_ωB97M-V": 0.753, "starts_relaxed": {"by the learned potential": 8, "by DFT, until clearly higher": 1}, "in_PBE0-D3(BJ)": {"bonds_to_the_centre": [{"ligand": "H", "count": 1, "distances_Å": {"Te–H": 1.659}, "bond_order": 1.0, "relaxed_force_constant_N_per_m": 273, "ligand's_intrinsic_charge_e": 0.0}], "centre's_charge_e": {"intrinsic": 0.0, "Bader": 0.21}, "centre's_intrinsic_spin_population": 1.03, "dipole_moment_D": 0.15, "highest_filled_level_eV": -6.45, "orbital_gap_eV": 2.22, "zero_point_energy_kJ_per_mol": 12.9, "entropy_at_298_K_J_per_mol_K": 213, "strongest_harmonic_infrared_bands_[cm⁻¹,km/mol]": [[2153, 36]], "atoms_Å": "Te 0.000 0.000 0.000; H -0.089 0.366 1.616"}}, {"species": "iPr", "name": "isopropyl radical", "formula": "C3H7", "smiles": "C[CH]C", "spin": "doublet", "⟨S²⟩_in_ωB97M-V": 0.754}], "run_times": ["search over shapes, conformers and spins, with the learned potential OrbMol-v2, 3 runs (2 to 12 atoms): 10 to 35 s each on 4 vCPUs (AMD EPYC, Intel Xeon).", "PBE0-D3(BJ) relaxations and vibrations, in the DFT code, 3 runs (2 to 12 atoms): 12 to 150 s each on 4 vCPUs (AMD EPYC).", "single points in four functionals, with PBE0's charges and bond orders, in the DFT code, 3 runs (2 to 12 atoms): 10 to 85 s each on 4 vCPUs (AMD EPYC).", "PBE0 single points without and with spin–orbit coupling, in the DFT code, 3 runs (2 to 12 atoms): 4 to 13 s each on 4 vCPUs (AMD EPYC).", "CCSD(T) in a triple-zeta basis, and MP2 in a quadruple-zeta one, in the DFT code (12 atoms): 39 s on 16 vCPUs (AMD EPYC).", "CCSD(T) in a triple-zeta basis, and MP2 in a quadruple-zeta one, in the DFT code (2 atoms): 5 s on 4 vCPUs (AMD EPYC).", "CCSD(T) in a triple-zeta basis, and MP2 in a quadruple-zeta one, in the DFT code (10 atoms): 24 s on 8 vCPUs (AMD EPYC).", "PBE0-D3(BJ) single points of the two unrelaxed fragments, in the DFT code (2 atoms): 6 s on 4 vCPUs (AMD EPYC)."]}